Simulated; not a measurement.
{"formula": "Tl3Ba2PaO6", "space_group": "C2/m", "property": "band gap", "method": {"name": "HSE06, without phonons or spin–orbit coupling, but for the values that name the coupling", "program": "dft", "known_error": "In our three tests on gaps that end in an empty f level, HSE06 without spin–orbit coupling lay 0 to 1.1 eV above the measured optical gap."}, "notes": ["The change that spin–orbit coupling makes to the gap is from HSE06 made self-consistent with it.", "Coordinates of k are in the reciprocal axes of the conventional cell.", "The remaining notes are on the crystal's structure and ground state.", "Few compounds of Pa have been made, so a missing competing phase is likelier than usual."], "structure": {"cell": {"a": 6.706, "b": 11.63, "c": 6.599, "beta": 108.78}, "sites": [["Tl", "2a", 0, 0, 0], ["Tl", "4g", 0, 0.3473, 0], ["Ba", "4h", 0, 0.1694, 0.5], ["Pa", "2d", 0, 0.5, 0.5], ["O", "4i", 0.2965, 0, 0.7211], ["O", "8j", 0.2012, 0.3651, 0.6761]], "relaxed_in": "r²SCAN", "starting_structure": "a calculated one from the Alexandria database"}, "values": {"band_gap_eV": 2.86, "gap_type": "indirect", "valence_top_at": "Γ", "conduction_bottom_at": "zone-boundary point k = (0, 1, 0.5)", "least_direct_gap_eV": 3.06, "least_direct_gap_at": "zone-boundary point k = (0, 1, 0.5)", "band_gap_with_spin_orbit_eV": 2.71, "least_direct_gap_with_spin_orbit_eV": 2.9}, "ground_state": {"method": "r²SCAN", "program": "dft", "energy_above_hull_meV_per_atom": 68, "band_gap_eV": 2.31, "band_gap_with_spin_orbit_eV": 2.11, "magnetic_order": "none"}, "run_times": {"this_property": ["HSE06 single point with band energies, 2 runs (12 atoms): 44 s (3×3×3 k-mesh, bands at 2 k-points) and 66 s (36 k-points, bands at 4 k-points) on 16 vCPUs (Intel Xeon).", "HSE06+SOC single point with band energies (12 atoms, 3×3×3 k-mesh, bands at 2 k-points): 3.7 min on 16 vCPUs (Intel Xeon).", "Together these used 88 vCPU-minutes."]}}